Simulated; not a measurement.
{"formula": "PbCuTe2O7", "space_group": "Pbcm", "property": "lattice thermal conductivity", "of": {"temperature_K": 300}, "method": {"name": "harmonic phonons by finite displacements in r²SCAN", "program": "Our DFT code for the forces and phonopy 4.13 for the interpolation, with our own scripts for the force constants and sums", "known_error": "In our tests of r²SCAN, 11 of 136 crystals with a measured structure had an imaginary mode, and in 7 crystals whose lowest mode was at 20i to 73i cm⁻¹, VASP's lay within 9 cm⁻¹ of it."}, "notes": ["Its magnetic state has less symmetry than its space group, as has any distortion that comes with it, which can split modes, and where it makes two kinds of one named point, the softer is listed.", "Wavevectors q are in the reciprocal axes of the conventional cell.", "The vibrations are calculated without spin–orbit coupling, which can shift them with such heavy atoms.", "The remaining notes are on the crystal's structure and ground state.", "r²SCAN can choose the wrong magnetic order, or give one to a crystal that really has none."], "caution": "Some of these results are doubtful; see the notes after them.", "structure": {"cell": {"a": 7.205, "b": 15.214, "c": 5.472}, "sites": [["Pb", "4d", 0.2199, 0.0354, 0.25], ["Cu", "4d", 0.2562, 0.6121, 0.25], ["Te", "4d", -0.0009, 0.8283, 0.25], ["Te", "4d", 0.4935, 0.3256, 0.25], ["O", "4c", 0.1088, 0.25, 0], ["O", "4d", 0.2386, 0.3878, 0.25], ["O", "4d", 0.2316, 0.7697, 0.25], ["O", "8e", 0.0716, 0.589, 0.502], ["O", "8e", 0.4474, 0.5986, 0.0056]], "relaxed_in": "r²SCAN", "starting_structure": "a measured one from the Crystallography Open Database"}, "values": {"conductivity_W_per_m_K": null}, "ground_state": {"method": "r²SCAN", "program": "our DFT code", "energy_above_hull_meV_per_atom": 0, "magnetic_order": "antiferromagnetic"}, "notes_on_the_results": {"notes": ["No conductivity was calculated, since the Boltzmann equation needs every phonon to be real.", "There are imaginary modes at 4 of the 8 wavevectors that were calculated. The lowest calculated mode is 52i cm⁻¹ at q = (1/2, 0, 0). It has 89% of its kinetic energy on O. O moves furthest. So the crystal would distort at 0 K, unless zero-point motion prevents it. Heat can make such a structure stable, which harmonic phonons can't show.", "The remaining notes are on the crystal's structure and ground state.", "Without a U, the gap in r²SCAN of a compound with moments on an open d shell can be several times too narrow."]}, "run_times": {"this_property": ["Our DFT code, r²SCAN single point, 301 runs (spin-polarised): from 2.5 min (88 atoms, 32 k-points) to 22 min (176 atoms, 16 k-points) on 16 vCPUs, summing to 60 h.", "Our DFT code, PBEsol+U single point, 2 runs (88 atoms, 12 k-points, spin-polarised): 30 to 74 s each on 16 vCPUs (Intel Xeon).", "Our DFT code, PBEsol+U search for the lowest filling of the orbitals (88 atoms, 4 k-points, spin-polarised, light settings): 2.0 min on 16 vCPUs (Intel Xeon).", "Our DFT code, PBEsol+U relaxation, 2 runs (88 atoms, spin-polarised): 94 s (12 k-points, 9 steps) and 1.7 min (36 k-points, 2 steps) on 16 vCPUs (Intel Xeon).", "Our DFT code, PBEsol+U single point with band energies, 2 runs (88 atoms, 36 k-points, spin-polarised): 2.3 min (bands at 33 k-points) and 2.7 min (bands at 21 k-points) on 16 vCPUs (Intel Xeon).", "Our DFT code, PBEsol+U DFPT permittivity and Born charges with their ground state (88 atoms, 12 k-points, further k-points of its own for the field's response, spin-polarised): 7.2 min on 16 vCPUs (Intel Xeon).", "phonopy, phonon spectrum and thermal properties from given force constants (44 atoms): 39 s on 4 vCPUs (Intel Xeon).", "phonopy, phonon density of states from given force constants (44 atoms): 6 s on 4 vCPUs (Intel Xeon).", "Together these used 965 vCPU-hours."]}}